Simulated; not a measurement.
{"what": "the Si 2p, Ti 2p and O 1s XPS lines at a defect", "defect": "a vacancy of O", "place": "2.0 Å from the electrode's outer plane at interface 1", "stack": "amorphous SiO₂ between TiN(001) electrodes with 1.7 more O per nm²", "series": ["XPS lines: A vacancy of O, in a stack of amorphous SiO₂ between TiN(001) electrodes with 1.7 more O per nm², by its depth", "XPS lines: A vacancy of O at the interface, for amorphous SiO₂ between electrodes, by the electrode"], "model": "The clean cell has 266 atoms and an area of 116 Å², with sides of 10.8 and 10.8 Å. It repeats the electrode and the oxide with no vacuum, so it's a shorted capacitor with two interfaces, whose outer planes of metal are 20.8 Å apart. The electrode is 5 atomic planes of rock-salt TiN(001). It has r²SCAN's lattice. The oxide has 2 O atoms beyond its formula for each interface. The learned potential PET-MAD melted the oxide and cooled it over 19 ps to its bulk's density, with springs that kept the electrode whole, the silica fully bonded and the layers from mixing. r²SCAN took the lowest of 2 such stacks, tried 14 local disturbances on it (none of the last round lowered it by over 0.06 eV), and relaxed its atoms and period. It is one model, and a real interface has many structures. A barrier comes from a straight line through the oxide's inner potentials, extended towards the metal, though in a glass they can bend. ", "method": "XPS binding energies by ΔSCF in VASP 6.6.1, with plane waves to 420 eV and PAW potentials, in the meta-GGA r²SCAN, the meta-GGA LAK and the GGA PBEsol, each self-consistent. A binding energy is the total energy with one core electron taken from one atom, less the ground state's, with the atoms held. The valence electrons relax about the hole. The hole is spherical and has no spin, and the other core electrons are frozen, so there are no multiplets, spin–orbit splittings, satellites or widths. The structures were relaxed beforehand in our DFT code's r²SCAN. The runs have the one k-point (¼, ¼, 0), 0.2 eV of Gaussian smearing and no spin. The electron goes to the Fermi level, so the cell stays neutral. The hole's periodic images are removed by this study's own model of a Gaussian charge between grounded plates, with the oxide's calculated optical permittivity. The metal's electrons screen the hole, partly on its own atom, whose gain is counted in the bands within about 1 eV of the Fermi level. Holes are made only in the metal and within about 5.5 Å of it, since in so small a cell a further one and its images can pull the oxide's conduction band down to the Fermi level. The defect has the lowest form that a search found near its site, from starts that were built by rule or proposed by learned potentials. It's named as it was built, and its bonds show what it became. Only a few of the added and near atoms have a hole. Most near ones were picked for a bond to an added atom or for the largest change of their potential in our DFT code, so they aren't typical. The Fermi level sets its charge. Its own images are removed by that model too, with the static permittivity and a charge that is fitted to the far atoms' levels. The PAW files are N, O, Si_GW and Ti_sv. Where mixing didn't settle, a run went on by direct minimisation, and any error from FEXCP is that first try's.", "known_errors": "Against measurements, this study's HSE06 values (r²SCAN's at metals) were off on average by 0.32 eV (28.4%) in 55 shifts of atoms at interfaces or defects (with the right sign in 50 of the 51 of 0.3 eV or more), 0.33 eV (12.1%) in 16 shifts between layers (with the right sign in 16 of the 16 of 0.3 eV or more) and 0.42 eV (42% of a typical shift of 1 eV) in 38 lines counted from another element's or from a metal's Fermi level. Our marks are 25% with nine right signs in ten for each of the first two groups, and 0.5 eV for the third. By those, the first misses. Without GeO₂'s values, whose miss led us to change Ge's PAW file, the first group was 0.29 eV (26.6%) off, and the first misses. 49 more measured values have no calculated one. A measured peak's assignment to a bonding is itself often inferred, and some were measured on another shell, as Ga's and Ge's 3d. Of the shifts in the first two groups, Si's 36 were 0.20 eV (10.8%) off; O's 12 were 0.50 eV (32.1%) off. As a test of the frozen core, HSE06's shifts between gas molecules were set against all-electron ΔSCF in PySCF: Si 2p was, on average over 5 shifts, 0.26 eV (12%) too large; Ti 2p was, in one shift, 0.29 eV (7%) too large; O 1s was, on average over 15 shifts, 0.02 eV (1%) off. The oxide's binding energies include this model's interface dipole, and are probably too high: against 18 measurements, such stacks' barriers for electrons in our DFT code's HSE06 were 0.8 eV off on average (25%) with oxidised interfaces and 1.3 eV (42%) with stoichiometric ones, mostly too low. In r²SCAN, in two stacks on Ru, a 4 × 4 mesh of k-points lowered the metal's line by 0.12 to 0.13 eV, which can be most of a metal atom's shift, and six of the oxide's by up to 0.06 eV (6% of a shift of 1 eV). In four stacks, twice the area moved eight of the oxide's lines by −0.07 to +0.12 eV. It raised most those whose hole draws part of an electron into the oxide, as happens where the barrier is low. ", "conventions": "A shift is positive where the binding energy is higher, and counts from a layer's mean line in the clean stack: Si 2p and O 1s from that of the amorphous SiO₂ and Ti 2p from that of the electrode. A mean line is that of the layer's regular inner atoms, with their mean initial state and the mean screening of up to three of them. In the oxide they are those 3 to 5.5 Å from the metal, which screens them more than it would a thick film, and so unevenly that this zero is uncertain by a few tenths of an eV. A shift's initial-state part is that of the core's Kohn–Sham level in the ground state, and its final-state part is the rest, which comes from how the hole is screened. Each binding energy is calculated as a difference from the same line in a gas, and put on an absolute scale by the measured Si 2p at 107.3 eV in SiH₄ (as given in Ozaki, arXiv:1607.05544, 2016), Ti 2p₃/₂ at 465.4 eV in TiCl₄ (as given in Kahk, Faraday Discuss., 236, 364, 2022) and O 1s at 539.9 eV in H₂O (as given in Huang, J. Chem. Theory Comput., 20, 7990, 2024). A shift uses no measured value. Bader charges are our DFT code's, in r²SCAN, without the hole. Atoms keep their numbers in the clean stack. A depth counts from the plane that divides two layers, which an interface's own atoms can lie on either side of. Added atoms follow the last. A change is an atom's binding energy with the defect, less its own in the clean stack. Places in Å count from the defect's centre, with z across the layers.", "mean_lines_of_the_clean_stack": [{"line": "Ti 2p", "layer": "electrode", "inner_atoms": 13, "of_which_a_hole_counts_in_the_mean": 1, "shift_eV": "the zero", "Ti 2p₃/₂ binding energy from the Fermi level, eV": {"r²SCAN": 455.09, "LAK": 454.97, "PBEsol": 455.55}, "standard_deviation_of_their_initial_state_shifts_in_PBEsol_eV": 0.05}, {"line": "Si 2p", "layer": "amorphous SiO₂", "inner_atoms": 13, "of_which_a_hole_counts_in_the_mean": 3, "shift_eV": "the zero", "Si 2p binding energy from the Fermi level, eV": {"r²SCAN": 103.73, "LAK": 103.95, "PBEsol": 103.39}, "standard_deviation_of_their_initial_state_shifts_in_PBEsol_eV": 0.28, "part of the line that is screening by the other layers, in the continuum model, eV": -0.71}, {"line": "O 1s", "layer": "amorphous SiO₂", "inner_atoms": 26, "of_which_a_hole_counts_in_the_mean": 3, "shift_eV": "the zero", "O 1s binding energy from the Fermi level, eV": {"r²SCAN": 532.74, "LAK": 532.86, "PBEsol": 532.63}, "standard_deviation_of_their_initial_state_shifts_in_PBEsol_eV": 0.2, "part of the line that is screening by the other layers, in the continuum model, eV": -0.71}], "the_same_atoms_in_the_clean_stack": [{"atom": "Si259", "place": "2.1 Å into the amorphous SiO₂ from the electrode's outer plane at interface 1", "bonds_angstrom": {"O142": 1.614, "O241": 1.643, "O236": 1.677, "N112": 1.713}, "bader_charge": 3.28, "Si 2p shift, eV": {"r²SCAN": -0.54, "LAK": -0.55, "PBEsol": -0.49}, "parts_of_PBEsol's_shift_eV": {"initial_state": 0.24, "final_state": -0.73}, "Si 2p binding energy from the Fermi level, eV": {"r²SCAN": 103.19, "LAK": 103.39, "PBEsol": 102.9}, "its_gain_of_electrons_with_the_hole_in_r²SCAN": 0.06}, {"atom": "Ti116", "place": "in the electrode's outer plane at interface 1", "bonds_angstrom": {"N82": 2.017, "N122": 2.024, "N106": 2.089, "N111": 2.115, "O241": 2.147, "N112": 2.369}, "bader_charge": 1.88, "Ti 2p shift, eV": {"r²SCAN": 0.06, "LAK": 0.08, "PBEsol": 0.01}, "parts_of_PBEsol's_shift_eV": {"initial_state": 0.02, "final_state": -0.01}, "Ti 2p₃/₂ binding energy from the Fermi level, eV": {"r²SCAN": 455.16, "LAK": 455.05, "PBEsol": 455.56}}, {"atom": "O176", "place": "2.0 Å into the amorphous SiO₂ from the electrode's outer plane at interface 1", "bonds_angstrom": {"Si185": 1.598, "Ti129": 2.0}, "bond_angles_degrees": [129], "bader_charge": -1.5, "O 1s shift, eV": {"r²SCAN": -2.03, "LAK": -2.05, "PBEsol": -1.93}, "parts_of_PBEsol's_shift_eV": {"initial_state": -0.71, "final_state": -1.22}, "O 1s binding energy from the Fermi level, eV": {"r²SCAN": 530.71, "LAK": 530.81, "PBEsol": 530.7}, "its_gain_of_electrons_with_the_hole_in_r²SCAN": -0.01}, {"atom": "O171", "place": "2.3 Å into the amorphous SiO₂ from the electrode's outer plane at interface 1", "bonds_angstrom": {"Si185": 1.687, "Si216": 1.688, "Ti126": 2.542}, "bond_angles_degrees": [102, 118, 123], "bader_charge": -1.67, "O 1s shift, eV": {"r²SCAN": 0.07, "LAK": 0.09, "PBEsol": 0.07}, "parts_of_PBEsol's_shift_eV": {"initial_state": 0.58, "final_state": -0.51}, "O 1s binding energy from the Fermi level, eV": {"r²SCAN": 532.81, "LAK": 532.95, "PBEsol": 532.7}, "its_gain_of_electrons_with_the_hole_in_r²SCAN": 0.0}], "with_the_defect": [{"place": "2.0 Å into the amorphous SiO₂ from the electrode's outer plane at interface 1", "new_bonds_angstrom": {"Si185–Si259": 2.57}, "atoms_with_a_hole": [{"atom": "Si259", "which": "1.4 Å from the defect's centre", "place": "2.0 Å into the amorphous SiO₂ from the electrode's outer plane at interface 1", "bonds_angstrom": {"O142": 1.632, "O236": 1.706, "N112": 1.756, "Si185": 2.565}, "bader_charge": 2.34, "Si 2p shift, eV": {"r²SCAN": -1.33, "LAK": -1.35, "PBEsol": -1.17}, "parts_of_PBEsol's_shift_eV": {"initial_state": 0.01, "final_state": -1.18}, "Si 2p binding energy from the Fermi level, eV": {"r²SCAN": 102.39, "LAK": 102.59, "PBEsol": 102.22}, "its_gain_of_electrons_with_the_hole_in_r²SCAN": 0.06, "change_eV": {"r²SCAN": -0.79, "LAK": -0.8, "PBEsol": -0.68}, "parts_of_PBEsol's_change_eV": {"initial_state": -0.23, "final_state": -0.45}}, {"atom": "Ti116", "which": "2.2 Å from the defect's centre", "place": "in the electrode's outer plane at interface 1", "bonds_angstrom": {"N82": 1.983, "N122": 2.039, "N106": 2.082, "N111": 2.128, "N112": 2.253, "Si185": 2.985}, "bader_charge": 1.8, "Ti 2p shift, eV": {"r²SCAN": -0.08, "LAK": -0.07, "PBEsol": -0.12}, "parts_of_PBEsol's_shift_eV": {"initial_state": -0.13, "final_state": 0.01}, "Ti 2p₃/₂ binding energy from the Fermi level, eV": {"r²SCAN": 455.02, "LAK": 454.9, "PBEsol": 455.42}, "change_eV": {"r²SCAN": -0.14, "LAK": -0.15, "PBEsol": -0.14}, "parts_of_PBEsol's_change_eV": {"initial_state": -0.15, "final_state": 0.01}}, {"atom": "O176", "which": "2.4 Å from the defect's centre", "place": "2.0 Å into the amorphous SiO₂ from the electrode's outer plane at interface 1", "bonds_angstrom": {"Si185": 1.61, "Ti129": 1.956}, "bond_angles_degrees": [130], "bader_charge": -1.49, "O 1s shift, eV": {"r²SCAN": -2.19, "LAK": -2.21, "PBEsol": -2.07}, "parts_of_PBEsol's_shift_eV": {"initial_state": -0.6, "final_state": -1.47}, "O 1s binding energy from the Fermi level, eV": {"r²SCAN": 530.55, "LAK": 530.65, "PBEsol": 530.56}, "its_gain_of_electrons_with_the_hole_in_r²SCAN": -0.02, "change_eV": {"r²SCAN": -0.15, "LAK": -0.16, "PBEsol": -0.14}, "parts_of_PBEsol's_change_eV": {"initial_state": 0.12, "final_state": -0.26}}, {"atom": "O171", "which": "2.3 Å from the defect's centre", "place": "2.3 Å into the amorphous SiO₂ from the electrode's outer plane at interface 1", "bonds_angstrom": {"Si216": 1.684, "Si185": 1.708, "Ti126": 2.535}, "bond_angles_degrees": [103, 121, 126], "bader_charge": -1.68, "O 1s shift, eV": {"r²SCAN": -0.21, "LAK": -0.2, "PBEsol": -0.2}, "parts_of_PBEsol's_shift_eV": {"initial_state": 0.6, "final_state": -0.8}, "O 1s binding energy from the Fermi level, eV": {"r²SCAN": 532.53, "LAK": 532.66, "PBEsol": 532.42}, "its_gain_of_electrons_with_the_hole_in_r²SCAN": 0.0, "change_eV": {"r²SCAN": -0.28, "LAK": -0.29, "PBEsol": -0.28}, "parts_of_PBEsol's_change_eV": {"initial_state": 0.01, "final_state": -0.29}}], "near_atoms_angstrom": {"Si185": [1.15, 0.23, 0.62], "Si259": [-1.22, -0.58, 0.04], "Ti116": [0.11, 0.23, -2.18], "O171": [1.28, 1.89, 0.26], "O176": [2.24, -0.79, 0.02], "O142": [-1.9, -0.04, 1.43], "N112": [-1.99, -0.26, -1.5], "O249": [1.18, 0.14, 2.27], "O236": [-1.35, -2.27, 0.12], "N111": [0.45, -1.86, -2.05], "O202": [0.18, -2.18, 2.11], "Si239": [-2.06, 1.58, 1.64], "N122": [2.1, 0.66, -2.14], "O138": [-0.62, 2.31, 1.93], "N106": [-0.42, 2.25, -2.09], "Si216": [0.32, 3.12, 0.9], "O208": [-2.63, 2.07, 0.21]}, "PBEsol's initial-state changes of the near atoms' lines, with no hole, eV": {"Si185 2p": -0.19, "Si259 2p": -0.23, "Ti116 2p": -0.15, "O171 1s": 0.01, "O176 1s": 0.12, "O142 1s": -0.05, "N112 1s": 0.11, "O249 1s": -0.09, "O236 1s": -0.11, "N111 1s": 0.04, "O202 1s": -0.1, "Si239 2p": -0.07, "N122 1s": -0.03, "O138 1s": -0.07, "N106 1s": 0.01, "Si216 2p": -0.05, "O208 1s": 0.03}}], "agreement_of_the_functionals_on_the_changes": {"margin": 0.1, "all methods": {"on_each_atom's_sign": {"agree": 4, "disagree": 0}, "on_each_pair's_order": {"agree": 5, "disagree": 0, "too_close_to_tell": 1}}, "LAK against r²SCAN": {"on_each_atom's_sign": {"agree": 4, "disagree": 0}, "on_each_pair's_order": {"agree": 5, "disagree": 0, "too_close_to_tell": 1}, "mean_difference": -0.01, "mean_absolute_difference_as_percent_of_the_mean_size": 2.9, "mean_absolute_difference_in_changes_between_atoms_as_percent_of_their_mean_size": 0.0}, "PBEsol against r²SCAN": {"on_each_atom's_sign": {"agree": 4, "disagree": 0}, "on_each_pair's_order": {"agree": 5, "disagree": 0, "too_close_to_tell": 1}, "mean_difference": 0.03, "mean_absolute_difference_as_percent_of_the_mean_size": 8.8, "mean_absolute_difference_in_changes_between_atoms_as_percent_of_their_mean_size": 16.3}}, "median minutes for one hole on 32 CPUs, with each functional starting from the last one's orbitals": {"PBEsol": 11.1, "r²SCAN": 5.7, "LAK": 5.9}, "run_times": ["single points of the ground state in VASP, in PBEsol, then r²SCAN, then LAK, 2 runs (265 to 266 atoms): 1,829 to 2,598 s each on 32 vCPUs (AMD EPYC).", "single points with a core hole in VASP, in PBEsol, then r²SCAN, then LAK, 15 runs (265 to 266 atoms): 1,004 to 2,382 s each on 32 vCPUs (AMD EPYC, Intel Xeon)."]}